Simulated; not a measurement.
{"formula": "Ti(N3)Cl3", "space_group": "P-1", "property": "electronic permittivity and Born charges", "method": {"name": "HSE06 perturbation theory, with the ions held, on the structure from r²SCAN+rVV10", "program": "dft", "known_error": "In our tests of HSE06 on 19 crystals without moments, the electronic permittivity was typically 2% from the measured one, and at worst 35% too low."}, "notes": ["The indices and the reflectance, at normal incidence, hold well below the gap and above the vibrations, and the polarisability is by Clausius and Mossotti's relation. A single permittivity is a mean over directions, and the single index and the reflectance follow from the mean electronic permittivity. The principal indices are listed lowest first, and the birefringence is their spread.", "Tensors have x along a and y in the plane of a and b, and a Born tensor is that of the atom at its site's listed position, with a row for each direction of the field. An element's sites are numbered in the structure's order.", "The structure's stability wasn't tested in HSE06.", "The remaining notes are on the crystal's structure and ground state.", "r²SCAN makes azides too stable beside N₂. So an azide can seem stable though the real one would release energy by giving off N₂.", "The gap in r²SCAN+rVV10 is typically 20 to 30% too narrow, by our tests."], "values": {"electronic_permittivity": 3.49, "refractive_index": 1.87, "principal_refractive_indices": [1.771, 1.842, 1.986], "birefringence": 0.215, "reflectance_below_the_gap": 0.092, "electronic_polarisability_Å3_per_formula_unit": 14.9, "electronic_permittivity_tensor": [[3.46, -0.14, -0.12], [-0.14, 3.54, 0.37], [-0.12, 0.37, 3.47]], "born_charges_e": [{"site": "Ti", "mean": 4.21, "tensor": [[4.71, 0.07, 0.19], [-0.03, 3.85, 0.11], [0.01, 0.28, 4.08]]}, {"site": "N1", "mean": -2.05, "tensor": [[-1.97, 1.0, -0.19], [1.04, -2.02, -1.24], [0, -1.09, -2.14]]}, {"site": "N2", "mean": 1.26, "tensor": [[0.33, -0.68, -0.8], [-0.65, 1.99, 1.71], [-0.7, 1.47, 1.47]]}, {"site": "N3", "mean": -0.5, "tensor": [[-0.15, 0.29, 0.28], [0.27, -0.78, -0.62], [0.22, -0.56, -0.58]]}, {"site": "Cl1", "mean": -0.91, "tensor": [[-0.6, -0.5, 0.2], [-0.57, -1.55, 0.53], [0.26, 0.53, -0.56]]}, {"site": "Cl2", "mean": -0.92, "tensor": [[-0.54, -0.32, -0.41], [-0.21, -0.59, -0.59], [-0.4, -0.68, -1.63]]}, {"site": "Cl3", "mean": -1.1, "tensor": [[-1.77, 0.14, 0.73], [0.16, -0.9, 0.1], [0.61, 0.05, -0.64]]}]}, "structure": {"cell": {"a": 5.783, "b": 6.569, "c": 7.461, "alpha": 87.66, "beta": 82.78, "gamma": 79.11}, "sites": [["Ti", "2i", 0.2184, 0.4309, 0.1362], ["N", "2i", 0.1102, 0.3852, 0.8783], ["N", "2i", 0.2136, 0.2529, 0.7697], ["N", "2i", 0.3107, 0.1323, 0.6702], ["Cl", "2i", 0.1189, 0.1445, 0.2554], ["Cl", "2i", 0.2617, 0.583, 0.3857], ["Cl", "2i", 0.3922, 0.7351, 0.9621]], "relaxed_in": "r²SCAN+rVV10", "starting_structure": "a measured one from the Crystallography Open Database"}, "ground_state": {"method": "r²SCAN+rVV10", "program": "dft", "energy_above_hull_meV_per_atom": 268, "magnetic_order": "none"}, "run_times": {"this_property": ["HSE06 single point (14 atoms, 18 k-points): 13 s on 16 vCPUs (Intel Xeon).", "HSE06 DFPT permittivity and Born charges with their ground state (14 atoms, 18 k-points, further k-points of its own for the field's response): 54 s on 16 vCPUs (Intel Xeon).", "Together these used 18 vCPU-minutes."]}}